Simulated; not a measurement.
{"property": "XPS core-level shifts at a defect", "host": "α-quartz SiO₂", "formula": "SiO2", "space_group": "P3_221", "defect": "Al on a site of Si next to Mg on a site of Si", "symbol": "Al_Si–Mg_Si(-1)", "charge": -1, "series": ["Core-level shifts of Mg in α-quartz SiO₂", "Core-level shifts of Al in α-quartz SiO₂"], "method": "Every value is calculated by DFT, and not measured, in the plane-wave PAW program VASP 6.6.1. The cell has 144 sites, on a lattice from r²SCAN in our DFT code, with one mean-value k-point, a cutoff of 410 eV and the PAW files Al_GW, Mg_GW, O and Si_GW. The start is the lowest state of this charge in an earlier search of many sites, shapes and spins, in r²SCAN and HSE06. Its relaxation is in the meta-GGA r²SCAN, as a closed shell. That state's bonds, charges and core levels are used to choose at most three atoms, within 5.5 Å of the defect. On that structure, r²SCAN, the screened hybrid HSE06 and the GGA PBEsol give each one's binding energy as the difference of two total energies (ΔSCF), without and with a whole core hole. Its electron leaves the cell, the valence electrons relax, and the atoms and the other core electrons are held. The hole has no spin, and there is no spin–orbit coupling. Such an energy holds a constant of the PAW file, so only its shift is given, from a reference in the same supercell. Our own code aligns each cell with the perfect one by its far atoms' core levels, and takes out the potential of a charged defect's images, as Kumagai and Oba's point charges (Phys. Rev. B 89, 195205) in the crystal's calculated static permittivity. Bader charges are from critic2, with the smooth valence density summed in the whole density's basins, so they can differ from all-electron ones. The warm-ups start from neutral atoms' density, which in a charged cell draws a harmless warning from VASP's mixer (BRMIX).", "definitions": "A positive shift is to a higher binding energy. It's that between two peaks of one sample, with one Fermi level, in the limit of few defects. A defect that moves the Fermi level also moves all the peaks together, which isn't counted. A charged defect's own potential is counted, with no screening by free carriers or by a nearby defect of the other sign. The initial-state part is from the Kohn–Sham core level in the ground state, and the screening part is the rest, which is negative where the electrons screen the hole better than at the reference. The final state is the one that an SCF with a closed shell reached, and there are no satellites, widths or intensities. Few atoms lie beside a dilute defect, so a shift doesn't show that its peak could be seen. A small v is a vacancy.", "lab_check": "This method missed its lab check, whose mark was a mean miss of 25%. On 36 shifts of a host's atom with one or two known bonds changed, r²SCAN's mean miss was 0.63 eV, or 56% of the measured shifts' mean size (59% in HSE06 and 52% in PBEsol). Of the 34 that were measured at 0.3 eV or more, it gave 33 the right sign and 1 almost no shift, but it gave the smaller shift of Si–H in silicon the wrong sign. All are lines of O, C, Si, Ge or As, so no metal's line was checked, and none was measured at a lone defect in a bulk crystal. They are of the same bond at a surface, at an interface or in a film, where its strain, screening and charge differ. Our shift was too large in 13 of the 14 where our defect was charged (mostly O–H), and too small in 15 of the 22 where it was neutral. On 6 shifts between two forms of a guest, mostly in heavily doped or implanted samples, r²SCAN's mean miss was 2.55 eV (89%), with every sign right. Most of that miss is from two shifts in SiO₂ between forms of opposite charge, which it made about 2.5 times too large.", "known_error": "In our tests in r²SCAN, a cell about twice as large moved 35 shifts at 16 charged defects by a mean 0.02 eV (1.5% of their mean size) and at most 0.08, and 12 shifts at 6 neutral ones by a mean 0.04 eV (6%) and at most 0.15, at a deep defect in silicon. A cutoff of 600 eV with harder PAW files for the light elements moved 20 shifts by a mean 0.01 eV (0.7%). Like atoms' core levels in the perfect cells differ by up to 0.04 eV, and mostly by under 0.01, so a shift of under 0.1 eV means little. Searching 61 defects again, with three times the random moves, found a lower state at 7 of their 183 stable charges (4%).", "notes": ["In our test on one pair of gas molecules, the frozen core of this PAW file for Mg made the Mg 2p shift 13% larger than all-electron ΔSCF's in PySCF.", "In our tests on a few gas molecules, the frozen core of this PAW file for Al put two Al 2p shifts a mean 0.15 eV (12%) off all-electron ΔSCF's in PySCF."], "lines": [{"line": "Mg 2p", "atom": "Mg1", "which": "the defect's own Mg", "neighbours_in_r²SCAN": "4 O at 1.80 to 2.02 Å", "Bader_charge_in_r²SCAN_e": 1.67, "against": "the line of Mg_Si(-2) in the same crystal", "shift_eV": {"r²SCAN": 2.94, "HSE06": 2.99, "PBEsol": 2.82}, "agreement_between_methods": "The three methods agree on the sign. They span 0.17 eV, or 6% of their mean size.", "parts_in_r²SCAN_eV": {"initial_state": 2.85, "screening": 0.09}, "alignment_and_images_included_in_r²SCAN_eV": 0.76, "reference_sites_in_r²SCAN": [{"neighbours": "4 O at 1.89 to 1.90 Å", "Bader_charge_e": 1.66}]}, {"line": "Al 2p", "atom": "Al2", "which": "the defect's own Al", "neighbours_in_r²SCAN": "4 O at 1.69 to 1.88 Å", "Bader_charge_in_r²SCAN_e": 2.49, "against": "the line of Al_Si(-1) in the same crystal", "shift_eV": {"r²SCAN": 0.96, "HSE06": 0.99, "PBEsol": 0.9}, "agreement_between_methods": "The three methods agree on the sign. They span 0.09 eV, or 9% of their mean size.", "parts_in_r²SCAN_eV": {"initial_state": 1.03, "screening": -0.07}, "alignment_and_images_included_in_r²SCAN_eV": 0.02, "reference_sites_in_r²SCAN": [{"neighbours": "4 O at 1.73 Å", "Bader_charge_e": 2.49}]}, {"line": "O 1s", "atom": "O8", "which": "the O whose bonds the defect changes most, or one of several such, which is on or near a site of its own, 1.9 Å from the nearest part of the defect", "neighbours_in_r²SCAN": "1 O at 1.51 Å, 1 Al at 1.88 Å and 1 Mg at 1.98 Å", "Bader_charge_in_r²SCAN_e": -0.8, "against": "the line of O in the perfect crystal", "no_value": {"r²SCAN": "With the core hole, the electrons didn't pass our tests of convergence."}}], "structure_in_r²SCAN": {"shape": "One Mg lies 0.65 Å from a 4-fold site of Si, with 4 O at 1.80 to 2.02 Å. One Al lies 0.39 Å from a 4-fold site of Si, with 4 O at 1.69 to 1.88 Å. Those two atoms are 3.11 Å apart. Of the host's other atoms, these have drawn together: O–O from 2.65 to 1.51 Å.", "largest_force_eV_per_Å": 0.02, "triplet_above_the_closed_shell_at_this_structure_and_k_point_eV": 3.13, "nearest_and_most_shifted_atoms": {"columns": "atom, x, y and z (Å from the defect's middle), Bader charge (e), and initial-state shift (eV; Al 2p, Mg 2p, O 1s and Si 2p) from its own site in the perfect crystal, or for one of the defect's own atoms from its reference", "rows": ["Mg1 -1.313 0.560 -0.617 +1.67 +2.85", "Al2 1.313 -0.560 0.617 +2.49 +1.03", "O3 0.532 -1.890 1.311 -1.61 -1.79", "O4 2.935 -0.744 0.116 -1.61 -1.74", "O5 1.218 0.849 1.648 -1.62 -1.47", "O6 -1.811 1.866 -1.758 -1.59 -2.73", "O7 -2.230 -0.433 0.624 -1.58 -2.78", "O8 0.463 -0.217 -1.019 -0.80 +0.84", "O9 -0.638 -1.033 -1.664 -0.88 +1.35", "O10 -1.948 2.609 1.383 -1.63 -0.40", "Si11 -3.743 -0.228 0.958 +3.21 -1.63", "Si12 3.780 -0.029 -1.023 +3.22 -1.10", "Si13 -0.349 -2.305 2.563 +3.23 -1.19", "Si14 2.115 1.902 2.453 +3.22 -0.88", "Si15 -2.802 2.222 -2.911 +3.21 -1.56", "O16 -4.620 0.268 -0.341 -1.62 -0.93"]}, "references": {"Al_Si(-1)": "One Al lies on a 4-fold site of Si, with 4 O at 1.73 Å.", "Mg_Si(-2)": "One Mg lies on a 4-fold site of Si, with 4 O at 1.89 to 1.90 Å."}, "primitive_cell_Å": ["4.9192 0.0000 0.0000", "-2.4596 4.2602 0.0000", "0.0000 0.0000 5.4160"], "supercell_matrix": [[-2, 1, 0], [-2, -3, 0], [2, 1, 2]], "nearest_image_Å": 13}, "run_times": ["r²SCAN relaxation in VASP, with core levels and a triplet's single point, 2 runs (144 atoms): 995 to 1,152 s each on 16 vCPUs (AMD EPYC).", "r²SCAN relaxation of the perfect cell in VASP, with core levels and Bader charges (144 atoms): 271 s on 16 vCPUs (Intel Xeon).", "r²SCAN relaxation in VASP, with core levels, a triplet's single point and Bader charges (144 atoms): 1,072 s on 16 vCPUs (AMD EPYC).", "r²SCAN single point in VASP, and its Bader charges in critic2, 4 runs (144 atoms): 145 to 245 s each on 16 vCPUs (AMD EPYC, Intel Xeon).", "r²SCAN single points without a core hole and with each, in VASP, from a semilocal warm-up, 4 runs (144 atoms): 248 to 1,853 s each on 16 vCPUs (AMD EPYC).", "HSE06 single point without a core hole, in VASP, from a semilocal warm-up, 4 runs (144 atoms): 608 to 944 s each on 16 vCPUs (AMD EPYC).", "HSE06 single point with a core hole, in VASP, from a semilocal warm-up, 5 runs (144 atoms): 654 to 1,094 s each on 16 vCPUs (AMD EPYC, Intel Xeon).", "PBEsol single points without a core hole and with each, in VASP, from a semilocal warm-up, 4 runs (144 atoms): 157 to 1,008 s each on 16 vCPUs (AMD EPYC, Intel Xeon).", "PBEsol single point without a core hole, in VASP, from a semilocal warm-up (144 atoms): 74 s on 16 vCPUs (Intel Xeon)."]}